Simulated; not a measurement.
{"formula": "K2CuGa3Se6", "space_group": "C2/c", "property": "relaxed structure and ground state", "method": {"name": "PBE0", "program": "dft", "in_general": "The crystal is relaxed with density functional theory in a plane-wave PAW code, using PBE0, a hybrid functional with a quarter of exact exchange, with spin. DFT starts from a learned potential's guess (PET-MAD or PET-OMat) where that lies near the starting structure, and from the starting structure too where the guess goes far. A few collinear magnetic orders are tried wherever a moment survives, and the relaxation keeps the starting symmetry unless such an order lowers it. All this is at 0 K, for perfectly ordered crystals, without zero-point energy, spin–orbit coupling, a Hubbard U or long-range dispersion forces. Here r²SCAN relaxes each crystal first and searches its magnetic orders. PBE0 then relaxes it again on a coarser k-mesh, and its energy is corrected to the usual mesh by the change that r²SCAN shows between the two. In HSE06, where we tested it, that leaves an error of about 2 meV per atom in an insulator, and up to 20 in a metal. Where both functionals give a crystal no moments and a gap of over 0.15 eV, and r²SCAN shows that the coarser mesh displaces its structure, that is corrected in the same way.", "caveats": ["PBE0 is meant for wide gaps. In our tests, those that it put under 5 eV were 0.5 eV too wide on average, though ZnO's and AgCl's were a little too narrow."]}, "values": {"volume_Å3_per_atom": 26.7, "density_g_per_cm3": 4.27, "formation_energy_eV_per_atom": -0.961, "band_gap_eV": 2.96, "least_direct_gap_eV": 2.96, "magnetic_order": "none"}, "structure": {"cell": {"a": 11.09, "b": 11.132, "c": 20.951, "beta": 97.68}, "sites": [["K", "8f", 0.087, 0.1937, 0.0807], ["K", "8f", 0.172, 0.4321, 0.4192], ["Cu", "8f", 0.2507, 0.3131, 0.2501], ["Ga", "4e", 0, 0.0572, 0.25], ["Ga", "4e", 0, 0.5688, 0.25], ["Ga", "8f", 0.0333, 0.1871, 0.8804], ["Ga", "8f", 0.2175, 0.4368, 0.6207], ["Se", "8f", 0.0885, 0.2991, 0.5512], ["Se", "8f", 0.1004, 0.4362, 0.1821], ["Se", "8f", 0.112, 0.0565, 0.6801], ["Se", "8f", 0.1344, 0.19, 0.318], ["Se", "8f", 0.1477, 0.3176, 0.8197], ["Se", "8f", 0.1892, 0.0748, 0.9489]], "relaxed_in": "PBE0", "starting_structure": "a measured one from the Crystallography Open Database", "before_relaxation": {"space_group": "C2/c", "cell": {"a": 11.031, "b": 11.05, "c": 20.808, "beta": 97.71}, "sites": [["K", "8f", 0.0847, 0.1906, 0.0797], ["K", "8f", 0.1667, 0.4371, 0.4196], ["Cu", "8f", 0.2499, 0.3129, 0.2504], ["Ga", "4e", 0, 0.0569, 0.25], ["Ga", "4e", 0, 0.5678, 0.25], ["Ga", "8f", 0.0323, 0.1871, 0.8809], ["Ga", "8f", 0.2174, 0.4381, 0.6202], ["Se", "8f", 0.0854, 0.302, 0.5499], ["Se", "8f", 0.101, 0.4343, 0.1808], ["Se", "8f", 0.1129, 0.0582, 0.6795], ["Se", "8f", 0.1355, 0.1903, 0.3184], ["Se", "8f", 0.1479, 0.3168, 0.8204], ["Se", "8f", 0.1862, 0.0725, 0.9505]]}}, "measured": ["Measured at an unlisted temperature: a = 11.031 Å, b = 11.050 Å, c = 20.808 Å and β = 97.71° (Ma et al., Inorganic Chemistry, 2003; COD 4313156). The relaxed volume is 2.0% larger. In the measured cell, the relaxed fractional coordinates put every atom within 0.09 Å of its measured place."], "notes_on_the_results": {"notes": ["Relaxed K₂CuGa₃Se₆: space group C2/c, 48 atoms in the primitive cell, 26.70 Å³ per atom, 4.27 g/cm³", "Neighbours: K1 and K2 have 7 Se at 3.37 to 3.69 Å [1 more Se at 4.26 Å]. Cu has 4 Se (2 at 2.44 and 2 at 2.46 Å) [CuSe₄ tetrahedron, angles 106 to 114°]. Ga1, Ga2, Ga3 and Ga4 have 4 Se at 2.40 to 2.44 Å [GaSe₄ tetrahedron, angles 104 to 117°]. Se1 and Se6 have 2 Ga at 2.44 Å (107° apart) and 3 K at 3.37 to 3.69 Å. Se2, Se3, Se4 and Se5 have 2 Ga at 2.40 to 2.42 Å, 1 Cu at 2.44 to 2.46 Å and 2 K at 3.37 to 3.47 Å. The shortest Ga–Ga distance is 3.84 Å, Cu–Ga 3.86 Å, K–K 3.91 Å and K–Cu 3.99 Å.", "Formation energy: −0.961 eV per atom, from bcc K (space group Im-3m), fcc Cu (space group Fm-3m), α-Ga (space group Cmce) and trigonal Se (space group P3_121).", "Magnetism: no moments.", "r²SCAN had relaxed the crystal to 26.34 Å³ per atom.", "Band gap (PBE0): 2.96 eV, direct, at Γ. On this structure r²SCAN's gap is 1.56 eV, and direct. PBE0 is meant for wide gaps. In our tests, those that it put under 5 eV were 0.5 eV too wide on average, though ZnO's and AgCl's were a little too narrow."]}, "run_times": {"this_calculation": ["The learned potential PET-MAD, first guess at the structure, which DFT may not use (48 atoms): 14 s on 4 vCPUs (AMD EPYC).", "r²SCAN single point, 4 runs (48 atoms): from 23 s (9 k-points, spin-polarised) to 32 s (32 k-points) on 16 vCPUs (AMD EPYC), summing to 1.9 min.", "r²SCAN single point, 2 runs (48 atoms, 4 k-points): 21 to 26 s each on 4 vCPUs (AMD EPYC).", "r²SCAN relaxation, 3 runs (48 atoms): from 19 s (4 k-points, 5 steps) to 57 s (32 k-points, 5 steps) on 16 vCPUs (AMD EPYC), summing to 96 s.", "PBE0 relaxation (48 atoms, 4 k-points, 5 steps): 81 s on 32 vCPUs (AMD EPYC).", "PBE0 single point (48 atoms, 4 k-points): 89 s on 32 vCPUs (Intel Xeon).", "r²SCAN single point with band energies, 2 runs (48 atoms, 9 k-points): 32 s (bands at 21 k-points) and 72 s (bands at 40 k-points) on 16 vCPUs (AMD EPYC).", "PBE0 single point with band energies (48 atoms, 9 k-points, bands at 2 k-points): 1.7 min on 32 vCPUs (AMD EPYC).", "Together these used 3.9 vCPU-hours."]}}